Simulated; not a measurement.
{"step": "CCCC* → 2 C2*", "face": "RuAl(100)", "about": "Part of a survey of atoms and small clusters of C, B, Si and P, some with N or O, which a precursor or co-reactant might leave in the thermal atomic layer deposition of RuAl on itself. The slab was cut from the crystal at rev-vdW-DF2's lattice (a = 2.993 Å), and is 8.8 Å thick, with its lowest 57% of atoms held and Al outermost. In rev-vdW-DF2 it had the lowest surface energy of 8 endings of 5 low-index faces that aren't polar, each in its smallest cell, at chemical potentials midway between those of the film's equilibria with its two neighbouring solids. In rev-vdW-DF2's tests of this slab with Cl, CO and an adatom, a finer k-mesh than the energies' moved an energy of adsorption by up to 0.02 eV (0.9%), a wider cell (where the site was the same) by 0.02 eV (0.9%), and more held layers by 0.02 eV (1.2%), where the percentages are of those energies' mean size.", "method": "Plane-wave PAW DFT in our DFT code. rev-vdW-DF2 made the structures and vibrations, from starts that learned potentials proposed, and r²SCAN+rVV10, optB88-vdW and RPBE are single points on those structures. optB88-vdW is close kin to rev-vdW-DF2, so their agreement shows little, and RPBE has no dispersion, so it binds large fragments too weakly. A star marks what is adsorbed. Each fragment is alone in its cell on a clean face, where a film that grows is crowded and rough. Energies are electronic, with no zero-point energy unless they say so. The slab is Al48Ru36, with its lowest 48 atoms held, in a cell of 1.07 nm² by 25 Å, with a dipole correction. Its k-mesh is 2×2 shifted for structures and 3×3 for energies, which are extrapolated from a Gaussian smearing of 0.2 eV. Each energy had a search for lower electronic states. rev-vdW-DF2's also tested for a magnet, and the other methods have spin only where it found one. Wavenumbers are with the slab held still, so by the reduced mass the stretch of a bond to one of its atoms is too low, by up to about half where that atom is much the lighter. Reactants and products are each at their lowest found, and apart, from runs that aren't among those timed here. Atoms count as bonded within 1.22 times the sum of their covalent radii plus 0.1 Å, and hollows of different stacking aren't told apart.", "search": "The learned potential PET-MAD began 18 scans and 40 guesses with the bonds half made, and refined the lowest, which it also tried at 24 other places. Another learned potential climbed from 32 copies of the lowest tops. DFT tried 1 of the lowest paths, and a lower one may exist. Moves between sites and conformers are taken to be faster than the step. One calculator jumped between all these structures, which is the likely cause of any warning on its trajectory's energy.", "known_errors": ["Against 15 barriers of small molecules on Ru, Rh, Ir and NiAl, derived from measurements (three are those of functionals that match molecular beams, one of them RPBE), the mean absolute error was 0.41 eV (46% of the mean size) in rev-vdW-DF2, 0.50 (55%) in r²SCAN+rVV10, 0.35 (39%) in optB88-vdW and 0.16 (18%) in RPBE. On average rev-vdW-DF2 put the 7 from the gas 0.56 eV (77%) too low, the 5 splittings on the surface 0.29 eV (31%) too low and the 3 recombinations 0.28 eV (22%) too high. In rev-vdW-DF2, 29 differences between them of over 0.2 eV (0.87 on average) were 58% off, and 86% had the right sign. So rev-vdW-DF2 missed our pass mark (0.2 eV and 25%, with differences under 50% off and 85% right in sign). RPBE met it. Trends between faces are barely tested. No measured case had a halogen, a precursor or a large ligand, or was on Mo or a silicide.", "No measured case had B, Si, P, a bare cluster or a C–C scission, and the error in an energy of formation grows with each atom.", "A random 162 steps were searched again on PET-MAD alone, about three times as hard and from another seed. In rev-vdW-DF2 its top was over 0.1 eV lower (about 14% of a typical barrier) in 24, and that much higher in 11. Only 10 of the lower ones were converged saddles that lead to the products, and those were at most 0.5 eV lower.", "As a test of the program alone, VASP made r²SCAN+rVV10 single points on the same structures for 1099 steps of smaller fragments without spin. Its barriers differed from our DFT code's by a mean 0.004 eV (0.6% of their mean size), and by at most 0.03."], "outcome": "The top is a saddle that was converged on DFT's forces, with a negative curvature along its mode. DFT relaxations from its two sides gave the structures before and after it. Those could stop at 0.05 eV/Å, so either may be a shelf and no true minimum.", "top_above_the_reactants_eV": {"rev-vdW-DF2": 0.58, "r²SCAN+rVV10": 0.36, "optB88-vdW": 0.57, "RPBE": 0.74, "range": "0.38 eV, 68% of their mean size (0.22 eV without RPBE)"}, "reaction_energy_eV": {"rev-vdW-DF2": 0.07, "r²SCAN+rVV10": -0.27, "optB88-vdW": -0.01, "RPBE": 0.13, "range": "0.40 eV, 333% of their mean size (0.34 eV without RPBE)", "signs": "differ"}, "rates": {"about": "By transition-state theory, at kT/h over the highest in free energy of the top and the two sides, with no tunnelling, diffusion or count of equivalent paths. Where two fragments meet, a constant is per site, and is to be multiplied by both coverages. The adsorbate's atoms vibrate harmonically on a rigid slab, with imaginary modes and those under 50 cm⁻¹ raised to that, which understates the entropy of what is loosely bound.", "°C": [200, 300, 400], "forward": {"rev-vdW-DF2_zero_point_change_to_the_top_eV": -0.04, "rev-vdW-DF2_prefactor_over_the_top_at_300_°C_per_s": "7.3e+12", "log10_rate_constant_per_s": {"rev-vdW-DF2": [7.0, 8.1, 8.8], "r²SCAN+rVV10": [9.4, 10.1, 10.5], "optB88-vdW": [7.2, 8.2, 8.9], "RPBE": [5.3, 6.7, 7.6], "range": [4.1, 3.4, 2.9], "range_without_RPBE": [2.4, 2.0, 1.7]}}, "backward": {"rev-vdW-DF2_zero_point_change_to_the_top_eV": -0.01, "rev-vdW-DF2_prefactor_over_the_top_at_300_°C_per_s": "1.7e+12", "log10_rate_constant_per_s": {"rev-vdW-DF2": [6.9, 7.8, 8.4], "r²SCAN+rVV10": [5.6, 6.7, 7.5], "optB88-vdW": [6.1, 7.2, 7.9], "RPBE": [5.7, 6.8, 7.6], "range": [1.3, 1.1, 0.9], "range_without_RPBE": [1.3, 1.1, 0.9]}}}, "in_rev-vdW-DF2": {"apart": {"CCCC*": "C to 2 Al (×4)", "C2*": "C to 2 Al (×2)"}, "along_the_path": {"before": {"eV_against_the_top_on_the_structures_mesh": -0.52, "parting_C2–C3_Å": 1.38, "bonded": "C to 2 Al and 1 Ru (×4)"}, "top": {"eV_against_the_top_on_the_structures_mesh": 0.0, "parting_C2–C3_Å": 1.91, "bonded": "C to 2 Al and 1 Ru (×2); C to 1 Al and 1 Ru (×2)"}, "after": {"eV_against_the_top_on_the_structures_mesh": -0.56, "parting_C2–C3_Å": 2.91, "bonded": "C to 2 Al and 1 Ru (×4)"}}, "at_the_top": {"bonds_to_the_slab_Å": {"C1–Al(s)": [1.99, 2.16], "C1–Ru(s)": [2.44], "C2–Al(s)": [1.95], "C2–Ru(s)": [2.47], "C3–Al(s)": [1.95], "C3–Ru(s)": [2.47], "C4–Al(s)": [1.99, 2.16], "C4–Ru(s)": [2.44]}, "own_bonds_Å": {"C1–C2": 1.32, "C2–C3": 1.91, "C3–C4": 1.32}, "bader_charge_e": -3.7, "bader_charges_e": {"C1": -1.09, "C2": -0.75, "C3": -0.75, "C4": -1.09}, "work_function_eV": {"clean": 3.36, "with_it": 4.01}, "d_band_centre_of_the_bonded_atoms_when_clean_eV": -1.24, "largest_move_of_a_slab_atom_Å": 0.25, "wavenumbers_cm-1": "403i 195 305 323 350 378 385 411 540 569 1462 1510", "structure_Å": "C1 0.00 0.00 1.15; C2 0.69 -1.12 1.15; C3 2.58 -1.37 1.15; C4 3.28 -2.50 1.15; Ru(s) 0.41 -0.44 -1.21; Al(s) -1.69 -0.81 0.08; Al(s) -0.04 1.70 0.12; Al(s) 0.70 -2.72 0.04; Ru(s) 2.87 -2.06 -1.21; Al(s) 2.58 0.22 0.04; Al(s) 4.97 -1.69 0.08; Al(s) 3.32 -4.19 0.12"}}, "run_times": ["a search for a fragment's poses with the learned potential PET-MAD (88 atoms): 618 s on 16 vCPUs (Intel Xeon).", "a search for a step's saddles with the learned potential PET-MAD (88 atoms): 433 s on 16 vCPUs (Intel Xeon).", "rev-vdW-DF2 search for a saddle and its ends in our DFT code, with the learned potential PET-MAD choosing the steps (88 atoms): 446 s on 16 vCPUs (AMD EPYC).", "rev-vdW-DF2 relaxation of a slab in our DFT code (84 atoms): 28 s on 16 vCPUs (AMD EPYC).", "rev-vdW-DF2 single point on a slab in our DFT code, with a search for lower electronic states, 3 runs (84 to 88 atoms): 19 to 424 s each on 16 vCPUs (AMD EPYC, Intel Xeon).", "r²SCAN+rVV10 single point on a slab in our DFT code, with a search for lower electronic states, 2 runs (84 to 88 atoms): 89 to 109 s each on 16 vCPUs (AMD EPYC).", "optB88-vdW single point on a slab in our DFT code, with a search for lower electronic states, 2 runs (84 to 88 atoms): 42 to 47 s each on 16 vCPUs (AMD EPYC).", "RPBE single point on a slab in our DFT code, with a search for lower electronic states, 2 runs (84 to 88 atoms): 21 to 101 s each on 16 vCPUs (AMD EPYC, Intel Xeon).", "searches for saddles and their ends with a learned potential, and not DFT (88 atoms): 19 s on one shared H100.", "rev-vdW-DF2 force constants of an adsorbate by finite differences in our DFT code (88 atoms): 1,022 s on 16 vCPUs (Intel Xeon)."]}